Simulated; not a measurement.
{"formula": "BiNi2SnO6", "space_group": "R3", "property": "band gap", "method": {"name": "HSE06, without phonons or spin–orbit coupling, but for the values that name the coupling", "program": "dft", "known_error": "In our tests on 44 magnetic insulators of 3d metals, HSE06 missed the measured gap, mostly an edge of absorption, by 0.7 eV on average, and was usually too wide."}, "notes": ["Whether the gap is direct is judged in the zone of the magnetic cell, which is twice as large as the crystal's primitive cell and folds its bands.", "HSE06 can hold up moments and open a false gap in a compound that is really a metal, as many with one d electron or a mixed valence are.", "That is with the moments along c, and is only an estimate, since a magnet's band edges may be other states in the two methods.", "The remaining notes are on the crystal's structure and ground state.", "r²SCAN+U can choose the wrong magnetic order, or give one to a crystal that really has none."], "values": {"band_gap_eV": 0.77, "gap_type": "indirect", "least_direct_gap_eV": 1.16, "band_gap_with_spin_orbit_eV": 0.76, "sizes_of_the_largest_moments_within_atomic_spheres_μB": {"Ni": 1.72, "O": 0.17, "Bi": 0.1}}, "structure": {"cell": {"a": 5.344, "c": 14.21}, "sites": [["Bi", "3a", 0, 0, 0], ["Ni", "3a", 0, 0, 0.2099], ["Ni", "3a", 0, 0, 0.7147], ["Sn", "3a", 0, 0, 0.5077], ["O", "9b", 0.0272, 0.3552, 0.7819], ["O", "9b", 0.0644, 0.703, 0.2778]], "relaxed_in": "r²SCAN+U (U = 2.4 eV on Ni)", "starting_structure": "a calculated one from the Alexandria database"}, "ground_state": {"method": "r²SCAN+U", "program": "dft", "energy_above_hull_meV_per_atom": 66, "band_gap_eV": 0.16, "band_gap_with_spin_orbit_eV": 0.15, "magnetic_order": "antiferromagnetic"}, "notes_on_the_results": {"notes": ["The gap with spin–orbit coupling is HSE06's, less the 0.01 eV that the coupling takes from the gap in r²SCAN+U on this structure.", "The coupling changes the ground state's gap by at most a third, and on average narrows its direct gaps by under a third of the least one, so the bands are taken not to be inverted by it."]}, "run_times": {"this_property": ["HSE06 single point with band energies, 3 runs (20 atoms, 32 k-points, bands at 3 k-points, spin-polarised): 79 to 91 s each on 16 vCPUs (AMD EPYC), summing to 4.3 min.", "PBEsol+U single point, 2 runs (20 atoms, 16 k-points, spin-polarised): 8 s each on 4 vCPUs (AMD EPYC).", "PBEsol+U search for the lowest filling of the orbitals (20 atoms, 16 k-points, spin-polarised, light settings): 19 s on 4 vCPUs (AMD EPYC).", "Together these used 71 vCPU-minutes."]}}